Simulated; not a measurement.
{"formula": "HgCd3S4", "space_group": "Pmn2_1", "property": "relaxed structure and formation energy", "method": {"name": "r²SCAN+rVV10", "program": "dft", "known_error": "On compounds with a large volume per atom in our tests, it missed measured formation enthalpies by 0.06 eV per atom and volumes by 1.7% on average. Its competing phases and elements may have used any of our builds. Put on one zero, their energies agreed within 0.13 meV per atom in nine of ten, but about one magnetic run in fifty ended in another state."}, "notes": ["A learned potential took the relaxation's first steps, and DFT finished it. No distortion of lower symmetry was looked for, except any that an order of spins or orbitals brings, so the crystal may be unstable against one.", "The values with spin–orbit coupling rest on a further run, with no atom moved. All the others leave it out.", "The hull is built from a list of measured and predicted phases of these elements, in the same method. Most of those were relaxed by a learned potential and then loosely by DFT, which in a few left the potential's cell as it was.", "A label such as Cd1 counts that element's sites, in the structure's order.", "The formation energy is relative to solid Hg, hcp Cd and orthorhombic S₈.", "Without spin–orbit coupling, a narrow gap in r²SCAN+rVV10 of a compound of Sb, Te, Hg or Tl can be too wide as well as too narrow."], "values": {"formation_energy_eV_per_atom": -0.636, "energy_above_hull_meV_per_atom": 13, "cohesive_energy_eV_per_atom": 2.77, "band_gap_eV": 1.13, "gap_is_direct": true, "least_direct_gap_eV": 1.13, "density_g_per_cm3": 5.49, "volume_Å3_per_atom": 25.18, "magnetic_order": "none", "formation_energy_with_spin_orbit_eV_per_atom": -0.638, "band_gap_with_spin_orbit_eV": 1.12, "least_direct_gap_with_spin_orbit_eV": 1.12, "dimensions_of_bonding": 3, "is_polar": true, "nearest_neighbours_Å": {"Cd–S": 2.53, "Hg–S": 2.56}, "neighbours": {"Hg": "4 S at 2.56 Å [HgS₄ tetrahedron]", "Cd1": "4 S (3 at 2.53 and 1 at 2.54 Å) [CdS₄ tetrahedron]", "Cd2": "4 S (3 at 2.53 and 1 at 2.54 Å) [CdS₄ tetrahedron]", "S1": "3 Cd at 2.53 Å and 1 Hg at 2.56 Å", "S2": "3 Cd (2 at 2.53 and 1 at 2.54 Å) and 1 Hg at 2.56 Å", "S3": "3 Cd (2 at 2.53 and 1 at 2.54 Å) and 1 Hg at 2.56 Å"}, "lowest_mixture_of_other_formulas": [{"formula": "CdS", "space_group": "P6_3mc", "share_of_atoms": 0.75, "formation_energy_eV_per_atom": -0.786, "structure_is_from": "the Materials Project"}, {"formula": "HgS", "space_group": "P3_221", "share_of_atoms": 0.25, "formation_energy_eV_per_atom": -0.242, "structure_is_from": "the Materials Project"}], "energy_above_that_mixture_meV_per_atom": 13}, "structure": {"cell": {"a": 8.297, "b": 7.186, "c": 6.758}, "sites": [["Hg", "2a", 0, 0.1666, 0], ["Cd", "2a", 0, 0.8337, 0.4994], ["Cd", "4b", 0.2501, 0.3333, 0.4993], ["S", "2a", 0, 0.1667, 0.3787], ["S", "2a", 0, 0.8311, 0.8747], ["S", "4b", 0.2483, 0.6657, 0.3747]], "relaxed_in": "r²SCAN+rVV10", "before_relaxation": {"source": "a calculated one from the Alexandria database", "space_group": "Pmn2_1", "cell": {"a": 8.412, "b": 7.286, "c": 6.857}, "sites": [["Hg", "2a", 0, 0.1673, 0], ["Cd", "2a", 0, 0.8332, 0.5002], ["Cd", "4b", 0.25, 0.3328, 0.5], ["S", "2a", 0, 0.1662, 0.3794], ["S", "2a", 0, 0.831, 0.8753], ["S", "4b", 0.2479, 0.6651, 0.3751]]}}, "notes_on_the_results": {"notes": ["Through its 4 S, Hg shares corners with 12 Cd. Through its 4 S, each Cd shares corners with 4 Hg and 8 Cd (Cd–S–Cd 110°).", "Another structure of this formula, one built by analogy in space group P-43m, lies 1 meV per atom above the crystal, which counts as a tie, and has nearly the same volume.", "No moments survive from a start with parallel spins.", "The band gap is direct, at Γ."]}, "run_times": {"relaxation_and_ground_state": ["The learned potential PET-MAD, first guess at the structure, which DFT may not use (16 atoms): 10 s on 4 vCPUs (AMD EPYC).", "r²SCAN+rVV10 single point, 2 runs (16 atoms): 18 s (3×3×3 k-mesh) and 32 s (24 k-points, spin-polarised) on 4 vCPUs (AMD EPYC).", "r²SCAN+rVV10 single point (16 atoms, 96 k-points): 11 s on 16 vCPUs (AMD EPYC).", "r²SCAN+rVV10 relaxation (16 atoms, 24 k-points, 5 steps): 10 s on 16 vCPUs (AMD EPYC).", "r²SCAN+rVV10 single point with band energies (16 atoms, 36 k-points, bands at 72 k-points): 17 s on 16 vCPUs (AMD EPYC).", "r²SCAN+rVV10 single point with band energies (16 atoms, 36 k-points, bands at 5 k-points): 27 s on 4 vCPUs (AMD EPYC).", "r²SCAN+rVV10+SOC single point with band energies (16 atoms, 3×3×3 k-mesh, bands at 13 k-points): 27 s on 16 vCPUs (AMD EPYC).", "Together these used 23 vCPU-minutes."]}}